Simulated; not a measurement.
{"formula": "MgHf2Ir2", "space_group": "P4/mbm", "property": "relaxed structure and formation energy", "method": {"name": "r²SCAN", "program": "dft", "known_error": "On alloys and other crystals with few anions or none in our tests, it missed measured formation enthalpies by 0.05 eV per atom and volumes by 1.5% on average. Its competing phases and elements may have used any of our builds. Put on one zero, their energies agreed within 0.13 meV per atom in nine of ten, but about one magnetic run in fifty ended in another state."}, "notes": ["A learned potential took the relaxation's first steps, and DFT finished it. No distortion of lower symmetry was looked for, except any that an order of spins or orbitals brings, so the crystal may be unstable against one.", "The values with spin–orbit coupling rest on a further run, with no atom moved. All the others leave it out.", "The hull is built from a list of measured and predicted phases of these elements, in the same method. Most of those were relaxed by a learned potential and then loosely by DFT, which in a few left the potential's cell as it was.", "In our tests the cohesive energies of 22 transition metals missed by 0.4 eV per atom on average, and a compound carries its elements' errors in proportion.", "The states at the Fermi level are averaged over about 0.1 eV.", "The formation energy is relative to hcp Mg, hcp Hf and fcc Ir.", "Our list of phases has no other structure of this formula, so none was compared."], "structure": {"cell": {"a": 7.741, "c": 3.111}, "sites": [["Mg", "2a", 0, 0, 0], ["Hf", "4h", 0.1544, 0.6544, 0.5], ["Ir", "4g", 0.3589, 0.8589, 0]], "relaxed_in": "r²SCAN", "before_relaxation": {"source": "a calculated one from the Alexandria database", "space_group": "P4/mbm", "cell": {"a": 7.775, "c": 3.127}, "sites": [["Mg", "2a", 0, 0, 0], ["Hf", "4h", 0.1541, 0.6541, 0.5], ["Ir", "4g", 0.3588, 0.8588, 0]]}}, "values": {"formation_energy_eV_per_atom": -0.786, "energy_above_hull_meV_per_atom": 56, "cohesive_energy_eV_per_atom": 6.52, "band_gap_eV": 0.0, "states_at_fermi_level_per_eV_per_atom": 0.53, "unenhanced_sommerfeld_coefficient_mJ_per_K2_per_mol_of_atoms": 1.24, "density_g_per_cm3": 13.64, "volume_Å3_per_atom": 18.64, "magnetic_order": "none", "formation_energy_with_spin_orbit_eV_per_atom": -0.788, "band_gap_with_spin_orbit_eV": 0.0, "states_at_fermi_level_with_spin_orbit_per_eV_per_atom": 0.53, "dimensions_of_bonding": 3, "is_polar": false, "nearest_neighbours_Å": {"Hf–Ir": 2.73, "Mg–Ir": 2.99}, "neighbours": {"Mg": "4 Ir at 2.99 Å, 2 Mg at 3.11 Å and 8 Hf at 3.32 Å", "Hf": "6 Ir (2 at 2.73 and 4 at 2.77 Å), 3 Hf (2 at 3.11 and 1 at 3.38 Å) and 4 Mg at 3.32 Å", "Ir": "6 Hf (2 at 2.73 and 4 at 2.77 Å), 2 Mg at 2.99 Å and 3 Ir (1 at 3.09 and 2 at 3.11 Å)"}, "lowest_mixture_of_other_formulas": [{"formula": "HfIr", "space_group": "Cmcm", "share_of_atoms": 0.8, "formation_energy_eV_per_atom": -1.053, "structure_is_by_analogy": true}, {"formula": "Mg", "share_of_atoms": 0.2}], "energy_above_that_mixture_meV_per_atom": 56}, "notes_on_the_results": {"notes": ["No lower state came from starting with parallel or opposed spins."]}, "run_times": {"relaxation_and_ground_state": ["The learned potential PET-MAD, first guess at the structure, which DFT may not use (10 atoms): 14 s on 4 vCPUs (AMD EPYC).", "r²SCAN single point, 8 runs (10 atoms): from 19 s (192 k-points, light settings) to 65 s (192 k-points, spin-polarised, light settings) on 4 vCPUs (Intel Xeon), summing to 4.7 min.", "r²SCAN single point, 3 runs (20 atoms, 96 k-points, spin-polarised, light settings): 16 to 24 s each on 16 vCPUs (Intel Xeon), summing to 59 s.", "r²SCAN relaxation (10 atoms, 192 k-points, 4 steps): 32 s on 4 vCPUs (Intel Xeon).", "r²SCAN relaxation (10 atoms, 500 k-points, 4 steps): 15 s on 16 vCPUs (Intel Xeon).", "r²SCAN single point with band energies (10 atoms, 252 k-points, bands at 138 k-points): 16 s on 16 vCPUs (Intel Xeon).", "r²SCAN single point with density of states (10 atoms, 108 k-points, 864-point k-mesh for the density of states): 42 s on 4 vCPUs (Intel Xeon).", "r²SCAN+SOC single point with density of states (10 atoms, 108 k-points, 864-point k-mesh for the density of states): 98 s on 16 vCPUs (Intel Xeon).", "Together these used 75 vCPU-minutes."]}}